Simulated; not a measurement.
{"formula": "CsPuO4", "space_group": "P2_1/c", "property": "magnetic ordering temperature, exchange couplings and magnons", "method": {"name": "r²SCAN+U (U = 1 eV on Pu) fit to collinear orders' energies, with a classical Monte Carlo", "program": "The DFT code and UppASD 6.0.2", "known_error": "Our tests had too few crystals with such spins to give its error."}, "notes": ["These values belong to the calculated collinear order, which may well not be the real one, and another order would have others.", "The couplings are from the energies of collinear orders, with the relaxed crystal held. 12 runs were made, in cells of up to 48 atoms. The k-meshes have 12 to 24 points.", "The Curie–Weiss temperature is much rougher than an ordering temperature, and can have the wrong sign where couplings compete.", "With the same couplings, quantum spins S would have mean-field and Curie–Weiss temperatures (S + 1)/S times as large as these classical ones.", "With a U the couplings and magnons may still be too strong. Classical spins order too low, which can hide that in the temperature.", "An element's sites are numbered as they come in the structure.", "The remaining notes are on the crystal's structure and ground state.", "With spin–orbit coupling a gap in r²SCAN+U is usually too narrow, so it needn't be nearer the real one than the gap without.", "r²SCAN+U can choose the wrong magnetic order, or give one to a crystal that really has none."], "caution": "Some of these results are doubtful; see the notes after them.", "structure": {"cell": {"a": 6.434, "b": 8.265, "c": 8.331, "beta": 91.29}, "sites": [["Cs", "4e", 0.4789, 0.2171, 0.2459], ["Pu", "2a", 0, 0, 0], ["Pu", "2c", 0, 0, 0.5], ["O", "4e", 0.0718, 0.5136, 0.2262], ["O", "4e", 0.0882, 0.2241, 0.0033], ["O", "4e", 0.2663, 0.5596, 0.5408], ["O", "4e", 0.2677, 0.5436, 0.9546]], "relaxed_in": "r²SCAN+U (U = 1 eV on Pu)", "starting_structure": "a guess, made by putting other elements into another crystal's structure, and relaxing or resizing it with learned potentials"}, "values": {"curie_temperature_K": null}, "ground_state": {"method": "r²SCAN+U", "program": "dft", "energy_above_hull_meV_per_atom": 0, "magnetic_order": "ferrimagnetic"}, "notes_on_the_results": {"notes": ["Because of the f moments of Pu, none of the figures below is given as a value.", "They are fitted to E = −Σ J e·e over pairs of unit vectors, so a positive J favours parallel spins. There are 7 couplings, out to 7.6 Å, which take in those of longer bonds. Of the couplings, 1 is too small to tell from none, and taken as none. The fit misses the energies by 0.01 meV per spin, where those energies span 9.7 meV per spin. The spins are Pu1 1.0 and Pu2 1.0 μB, by the orders' net moments. Spin–orbit coupling is left out, and the functional describes the f moments of Pu badly, so what follows may be far from the truth.", "The chief couplings in meV, each with the first atom's number of such neighbours and how their spins lie: Pu1–Pu2 −2.21 (2 at 4.13 Å, opposed), −2.59 (2 at 4.17 Å, opposed); Pu1–Pu1 −0.05 (4 at 5.87 Å, parallel), −0.02 (2 at 6.43 Å, parallel); Pu2–Pu2 −0.05 (4 at 5.87 Å, parallel), −0.03 (2 at 6.43 Å, parallel).", "All of one atom's couplings add up to: Pu1 +9.36, Pu2 +9.34 meV. In such a sum each counts as positive where it favours this order. In the model, parallel spins lie 9.6 meV per spin above this order, with the structure held.", "Cooled in UppASD, the model ends in another collinear order, 0.05 meV per spin below this order. That gain is 1.0% of the cooled state's energy. In that state the Pu2–Pu2 pairs at 6.43 Å that are parallel in this order have a mean cosine of −1.00, and the Pu1–Pu1 pairs at 6.43 Å that are parallel in this order have a mean cosine of −1.00.", "In a classical Monte Carlo (UppASD) the cooled state orders at 18 K, against 37 K in mean field. That state isn't the collinear order that was calculated, but is nearly level with it and has no net moment either. In one direction its order has next to no stiffness, since its layers or chains are hardly coupled or since couplings cancel, and a lone layer or chain of such spins never quite orders. So the Monte Carlo's figure is only an estimate: the temperature at which the order spreads across the finite sample that was simulated, or across one of its layers. Whether and where the real crystal orders would depend on its anisotropy and on quantum fluctuations, which are left out. The Curie–Weiss temperature is −38 K for these classical spins.", "The remaining notes are on the crystal's structure and ground state.", "The ground state's moments on plutonium are the spins alone, without the orbital moments that spin–orbit coupling brings. The real moments on plutonium, and their order, may be quite different, or they may vanish.", "Its opposed Pu moments are equal, as in an antiferromagnet, and it counts as ferrimagnetic only because no symmetry relates their sites."]}, "run_times": {"this_property": ["r²SCAN+U single point, 12 runs (spin-polarised): from 39 s (24 atoms, 24 k-points) to 1.9 min (48 atoms, 12 k-points) on 16 vCPUs (Intel Xeon), summing to 16 min.", "UppASD, classical Heisenberg Monte Carlo temperature scan with the model's ground state (4 spins and 20 couplings per cell, supercells of some thousands of spins): 43 s on 16 vCPUs (Intel Xeon).", "Together these used 4.3 vCPU-hours."]}}